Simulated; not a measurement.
{"subject": "2H-MoS₂ with Ti on 12.5% of the Mo sites (2.3×10²¹ cm⁻³)", "series": ["Dopants on 12.5% of the Mo sites of 2H-MoS₂ (2.3×10²¹ cm⁻³)", "Ti on Mo in 2H-MoS₂"], "host": {"name": "2H-MoS₂", "space_group": "P6_3/mmc", "conventional_vectors_ang": {"a": [3.173, 0.0, 0.0], "b": [-1.587, 2.748, 0.0], "c": [0.0, 0.0, 12.436]}, "about": "Its lattice was relaxed beforehand in our DFT code, with r²SCAN+rVV10. It's the bulk layered crystal, and not a monolayer. Where the cell has several layers, only one holds a dopant.", "conduction_edge_at": "0.53 of the way from Γ to K", "valence_edge_at": "Γ"}, "cell": {"about": "One neutral dopant in a periodic cell with the undoped lattice, so the dopants form an ordered array, all of them substitutional, with no pairs, clusters or compensating defects. It doesn't show whether so much can be dissolved, or how much of it would be active in a real sample. In particular, one neutral dopant can't form a negative DX centre by taking another's electron.", "formula": "Mo7S16Ti", "nearest_dopants_apart_ang": 6.3, "vectors_ang": [[3.173, -5.496, 0.0], [-3.173, -5.496, 0.0], [0.0, 0.0, -12.436]]}, "structure": {"method": "r²SCAN+rVV10 in VASP 6.6.1 (our patched build), on a k-mesh of 4×4×4, shifted off Γ, with our own optimiser. PBEsol first relaxed 6 starts with no symmetry in a cell of 72 atoms: the dopant on its site, with its neighbours moved out or in, with a bond broken in either of two ways, and shaken. r²SCAN+rVV10 then relaxed the lowest few there, each with the symmetry that it nearly had, and the best once more with no symmetry and a bond stretched. The lowest, and up to three others that might be lower at this concentration, were then relaxed in this cell. A form with less symmetry is taken only if it's lower by about 0.03 eV. In r²SCAN+rVV10, a dopant whose valence differs from the replaced atom's began with a moment, and unless one is given lost it, or was lower without it. A hybrid's own relaxation, which wasn't run, might trap a carrier that this leaves free.", "site": "Mo site, beside 6 S", "point_group": "-6m2", "keeps_the_site's_symmetry": true, "dopant's_move_ang": 0.0, "bonds_ang": ["S 2.396", "S 2.396", "S 2.396", "S 2.396", "S 2.396", "S 2.396"], "the_replaced_atom's_bonds_ang": ["S 2.405", "S 2.405", "S 2.405", "S 2.405", "S 2.405", "S 2.405"], "atoms_near_the_dopant_ang": ["Ti 0.000 0.000 0.000", "S 0.000 1.833 1.543", "S 0.000 1.833 -1.543", "S -1.588 -0.917 1.543", "S -1.588 -0.917 -1.543", "S 1.588 -0.917 1.543", "S 1.588 -0.917 -1.543"]}, "lattice_strain": {"method": "r²SCAN+rVV10 in VASP 6.6.1 (our patched build): the doped cell's stress, less the undoped cell's and corrected for the plane waves' cutoff and the forces left on its atoms, over the host's stiffness. This is the strain that would free the cell, to first order, averaged over the dopant's orientations. It includes the free carriers' own effect. The bands below are at the undoped lattice, and the gap's further change is the undoped host's under this strain, in r²SCAN+rVV10.", "known_error": "Against measured lattices, for 17 dopants in Si, Ge, diamond, GaAs, GaSb and two oxides, the median error in the strain over the dopants' density was 0.25 Å³, or 9%, with every sign right, which passed our check. In those oxides, Nb's in SrTiO₃ was 1% too large, and Sn's in In₂O₃ 37% too small. It has no layered host.", "mean_linear_strain_percent": 0.029, "by_axis_percent": {"across c": 0.803, "along c": -1.519}, "linear_strain_over_the_dopants'_density_ang3": 0.12, "gap's_further_change_eV": -0.096}, "bands": {"method": "Each method is a self-consistent run in VASP 6.6.1 (our patched build) on the structure above, with a Gaussian smearing of 0.08 eV and no spin–orbit coupling. Our own script unfolds its orbitals by projecting them on the host's Bloch states. A doped cell's band edge is where most of the weight of the host's edge state has gone, so the dopant's own states may lie in the gap beyond it. Where the dopant splits degenerate states, an edge or valley is the mean of those that fold onto one k-point of the cell. Changes are from the same cell with no dopant, and an edge's own shift is against the mean potential at the cores of the host's atoms beyond the dopant's neighbours. A share on an atom is that of the weight within all the atoms' spheres. Carriers count as free where over half of their orbital (or 35%, if that gives a whole number of them) lies on the host's few states nearest the edge, or nearly all on its nearest dozen, and the edge itself holds some. Two filled orbitals that share one such state evenly count as one. The plane waves reach 330 eV, with the PAW files Mo_sv, S_GW and Ti_sv. The undoped host's Fermi surface for that many carriers comes from fine k-meshes of its primitive cell, in the same method, at 0 K, and gives the rigid bands' values. The unfolded band's shift and slope at 4 pairs of k-points then give the values with the dopant, and those with the same carriers in a uniform background in its place. Those points lie away from the array's Bragg planes, on HSE06's surface for the nearest of 0.5, 1, 2 or 3 carriers in the cell. An ordered array also slows an orbital just by mixing in the host's states that it folds nearby, as a random alloy wouldn't. So the slope is divided by that which the same mixture of up to 14 of the nearest would have in the rigid bands. The Fermi level and the edges keep the array's repulsion between those states, except among nearly level ones, whose mean is taken. The optical mass is ne²/ε₀ωp², with ωp unscreened, so a measured plasma edge lies lower by about √ε∞. It has no enhancement by phonons. None of these functionals has the carriers' dynamical screening, which narrows a real doped crystal's gap, and only the hybrid has part of their exchange.", "known_error": "The masses missed our check against measured plasma energies: for 10 pairs of host and dopant, HSE06's median error was 32%, and the meta-GGAs' 19 to 34%. In HSE06, Mo in In₂O₃ got no mass, and counts as a miss. P in Ge was within 1%, Sn in In₂O₃ about 10% too light, C in GaAs 45% too heavy, and Nb in SrTiO₃ 65% too light. Two labs' masses for Al in ZnO themselves differ by a factor of 1.8. The rise of the absorption edge, or of the Fermi level over the valence edge, missed our check: for 10 donors in oxides and GaN, HSE06's was always above the measured one, by a median of 0.24 eV, or 82%, and the meta-GGAs' by 0.23 to 0.29 eV. It had the right order in 39 of the 41 pairs of one lab's samples that differ by over 0.05 eV. The gap's narrowing by carriers missed our check: for Si in β-Ga₂O₃ and Zn in GaAs, HSE06 gave only about 12% of that inferred from measurements, and the meta-GGAs about 5%. Which of a dopant's carriers are bound, and its own levels, weren't checked against measurements, and one dopant in a cell can't be a mixture of charge states. Mo on 6.25% of In₂O₃'s In sites has no free electrons here in HSE06, though measured Mo-doped films have 2 to 5×10²⁰ cm⁻³. In our tests on F in ZnO and Al in Si, a cutoff of 620 eV with finer grids moved the meta-GGAs' change of gap, Fermi level and mass by at most 1%. For Al in 54 atoms of Si, a finer k-mesh moved HSE06's by 3%, 1% and under 1%. The array's shape matters. For 147 dopants in two shapes of cell, scaled to one concentration, r²SCAN's change of gap differed by a median of 0.012 eV (28% of it), and for one in ten by over 0.04 eV, or more than its own size. Between two shapes of cell, for 120 donors and acceptors in r²SCAN, the dopant's effect on the Fermi level differed by a median of 0.006 eV (2% of its depth), and for one in ten by over 0.04 eV (9%). Its effect on the mass differed by under 4% of the mass for nine in ten. ", "HSE06, a screened hybrid": {"k_mesh": "3×3×3, through Γ", "spin": "It was run without spin.", "outcome": "The dopant mixes so strongly with the host's valence band that its holes are neither clearly free nor clearly bound, so they are given no number, Fermi level or mass.", "undoped_gap_eV": 1.489, "conduction_edge": {"shift_eV": 0.15, "weight_kept_percent": 92, "on_the_dopant_percent": 2.0, "split_between": [{"shift_eV": 0.085, "weight_percent": 51}, {"shift_eV": 0.128, "weight_percent": 16}, {"shift_eV": 0.264, "weight_percent": 22}]}, "valence_edge": {"note": "It isn't well defined, since the dopant spreads its weight over levels that lie well apart.", "split_between": [{"shift_eV": -0.631, "weight_percent": 23}, {"shift_eV": 0.632, "weight_percent": 74}]}, "gap_between_the_cell's_filled_and_empty_bands_at_the_k_points_run_eV": 0.175, "next_valleys": [{"band": "conduction", "at": "K", "from_the_edge_when_undoped_eV": 0.002, "change_eV": 0.026}]}, "r²SCAN, a meta-GGA": {"k_mesh": "6×6×6, shifted off Γ", "spin": "It was run without spin.", "outcome": "Each dopant gives 2 free holes to the host's valence band, or 4.6×10²¹ cm⁻³.", "undoped_gap_eV": 1.03, "gap_change_eV": -0.286, "conduction_edge": {"shift_eV": 0.147, "weight_kept_percent": 89, "on_the_dopant_percent": 1.7, "split_between": [{"shift_eV": 0.117, "weight_percent": 68}, {"shift_eV": 0.231, "weight_percent": 21}]}, "valence_edge": {"shift_eV": 0.433, "weight_kept_percent": 79, "on_the_dopant_percent": 14.0, "split_between": [{"shift_eV": -0.628, "weight_percent": 19}, {"shift_eV": 0.433, "weight_percent": 79}]}, "next_valleys": [{"band": "conduction", "at": "K", "from_the_edge_when_undoped_eV": 0.064, "change_eV": null}], "free_holes": {"undoped_in_a_uniform_background": {"gap_change_eV": 0.032, "fermi_level_below_the_valence_edge_eV": 0.872, "optical_mass_in_electron_masses": 1.11, "unscreened_plasma_energy_eV": 2.39}, "undoped_with_rigid_bands": {"fermi_level_below_the_valence_edge_eV": 0.88, "optical_mass_in_electron_masses": 1.08, "optical_mass_by_axis": {"across c": 0.928, "along c": 1.63}, "unscreened_plasma_energy_eV": 2.42, "states_at_the_fermi_level_per_eV_cm3": 1.8e+22}, "rigid_bands'_change_with_spin_orbit_coupling": {"fermi_level's_depth_eV": 0.0, "optical_mass_percent": 3}}, "notes": ["We couldn't follow the unfolded band at the sampled k-points, where the dopant mixes strongly with it or another band crosses it, so it's given no Fermi level or mass."]}, "LAK, a meta-GGA made for gaps and bonding": {"k_mesh": "6×6×6, shifted off Γ", "spin": "It was run without spin.", "outcome": "Each dopant gives 2 free holes to the host's valence band, or 4.6×10²¹ cm⁻³.", "undoped_gap_eV": 1.08, "gap_change_eV": -0.304, "conduction_edge": {"shift_eV": 0.147, "weight_kept_percent": 90, "on_the_dopant_percent": 1.6, "split_between": [{"shift_eV": 0.115, "weight_percent": 67}, {"shift_eV": 0.227, "weight_percent": 22}]}, "valence_edge": {"shift_eV": 0.451, "weight_kept_percent": 78, "on_the_dopant_percent": 14.0, "split_between": [{"shift_eV": -0.612, "weight_percent": 20}, {"shift_eV": 0.451, "weight_percent": 78}]}, "next_valleys": [{"band": "conduction", "at": "K", "from_the_edge_when_undoped_eV": 0.039, "change_eV": null}], "free_holes": {"undoped_in_a_uniform_background": {"gap_change_eV": 0.013, "fermi_level_below_the_valence_edge_eV": 0.898, "optical_mass_in_electron_masses": 1.11, "unscreened_plasma_energy_eV": 2.4}, "undoped_with_rigid_bands": {"fermi_level_below_the_valence_edge_eV": 0.895, "optical_mass_in_electron_masses": 1.09, "optical_mass_by_axis": {"across c": 0.935, "along c": 1.6}, "unscreened_plasma_energy_eV": 2.42, "states_at_the_fermi_level_per_eV_cm3": 1.8e+22}}, "notes": ["We couldn't follow the unfolded band at the sampled k-points, where the dopant mixes strongly with it or another band crosses it, so it's given no Fermi level or mass."]}, "no_result": {"TASK": "The electrons didn't stay self-consistent in TASK once further k-points were added."}, "agreement": "The methods that give one agree on the number of free carriers. At the undoped lattice the gap narrows in r²SCAN and LAK."}, "run_times": ["PBEsol relaxation of a doped cell in VASP, 6 runs (72 atoms): 352 to 1,129 s each on 16 vCPUs (AMD EPYC, Intel Xeon).", "r²SCAN+rVV10 relaxation of a doped cell in VASP, 2 runs (72 atoms): 1,601 to 2,265 s each on 32 vCPUs (AMD EPYC, Intel Xeon).", "r²SCAN+rVV10 relaxation of a doped cell in VASP (24 atoms): 587 s on 16 vCPUs (AMD EPYC).", "r²SCAN bands of the doped cell in VASP (24 atoms): 511 s on 16 vCPUs (Intel Xeon).", "r²SCAN+rVV10 stress of the doped cell in VASP (24 atoms): 666 s on 8 vCPUs (AMD EPYC).", "r²SCAN+rVV10 stress of the undoped cell in VASP (24 atoms): 735 s on 8 vCPUs (AMD EPYC).", "r²SCAN bands of the undoped cell in VASP (24 atoms): 299 s on 16 vCPUs (AMD EPYC).", "r²SCAN bands of the undoped cell with carriers in a uniform background in VASP (24 atoms): 312 s on 16 vCPUs (AMD EPYC).", "the doped cell's bands in VASP, with no result: 1,385 s on 16 vCPUs (AMD EPYC).", "the doped cell's bands in VASP, with no result: 632 s on 32 vCPUs (AMD EPYC).", "LAK bands of the doped cell in VASP (24 atoms): 359 s on 16 vCPUs (AMD EPYC).", "LAK bands of the undoped cell in VASP (24 atoms): 257 s on 16 vCPUs (AMD EPYC).", "LAK bands of the undoped cell with carriers in a uniform background in VASP (24 atoms): 234 s on 16 vCPUs (Intel Xeon).", "HSE06 bands of the doped cell in VASP (24 atoms): 1,897 s on 32 vCPUs (AMD EPYC).", "HSE06 bands of the undoped cell in VASP (24 atoms): 2,425 s on 32 vCPUs (AMD EPYC).", "HSE06 bands of the undoped cell with carriers in a uniform background in VASP (24 atoms): 3,107 s on 32 vCPUs (AMD EPYC)."]}